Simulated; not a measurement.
{"formula": "K8O3Br2", "space_group": "C2/m", "property": "electric field gradients and quadrupole couplings", "method": {"name": "r²SCAN+rVV10", "program": "dft", "known_error": "In our tests on 74 crystals, 83 quadrupole couplings of various elements lay typically 10% from the measured ones, and within 25% four times in five, though small ones can be far off."}, "notes": ["The gradients are for atoms at rest. Vzz is the tensor's principal value of largest size. A coupling is the size of eQVzz/h, for the isotope's tabulated quadrupole moment Q (Stone, IAEA, INDC(NDS)-0833, 2021). A site's number counts its element's sites in the structure's order.", "The remaining notes are on the crystal's structure and ground state.", "The gap in r²SCAN+rVV10 is typically 20 to 30% too narrow, by our tests."], "caution": "Some of these results are doubtful; see the notes after them.", "values": {"sites": {"K1": {"Vzz_1e21_V_per_m2": 3.04, "asymmetry": 0.18, "isotope": "39K", "quadrupole_coupling_size_MHz": 4.43, "highest_NQR_line_MHz": 2.23}, "K2": {"Vzz_1e21_V_per_m2": 4.97, "asymmetry": 0.48, "isotope": "39K", "quadrupole_coupling_size_MHz": 7.24, "highest_NQR_line_MHz": 3.76}, "K3": {"Vzz_1e21_V_per_m2": 4.34, "asymmetry": 0.44, "isotope": "39K", "quadrupole_coupling_size_MHz": 6.33, "highest_NQR_line_MHz": 3.27}, "O1": {"Vzz_1e21_V_per_m2": -2.06, "asymmetry": 0.74, "isotope": "17O", "quadrupole_coupling_size_MHz": 1.27, "highest_NQR_line_MHz": 0.352}, "O2": {"Vzz_1e21_V_per_m2": 1.41, "asymmetry": 0.15, "isotope": "17O", "quadrupole_coupling_size_MHz": 0.872, "highest_NQR_line_MHz": 0.26}, "Br": {"Vzz_1e21_V_per_m2": -1.19, "asymmetry": 0.83, "Vzz_axis": "along b", "isotope": "79Br", "quadrupole_coupling_size_MHz": 8.86, "highest_NQR_line_MHz": 4.91}}}, "structure": {"cell": {"a": 15.345, "b": 8.126, "c": 6.88, "beta": 109.58}, "sites": [["K", "4i", 0.0879, 0, 0.4009], ["K", "4i", 0.3945, 0, 0.5144], ["K", "8j", 0.0946, 0.2132, 0.8826], ["O", "2a", 0, 0, 0], ["O", "4h", 0, 0.2585, 0.5], ["Br", "4i", 0.2747, 0, 0.8353]], "relaxed_in": "r²SCAN+rVV10", "starting_structure": "a calculated one from the Alexandria database"}, "ground_state": {"method": "r²SCAN+rVV10", "program": "dft", "energy_above_hull_meV_per_atom": 53, "magnetic_order": "none"}, "notes_on_the_results": {"notes": ["By Löwdin's projections, Br's p orbital along the axis of Vzz holds 1.93 electrons, and the two across it 1.92 each on average. These counts move charge from anions to cations, so they compare only between sites with like neighbours, and to about 0.03 electron. In our tests an imbalance of under 0.2 electron followed the gradient poorly.", "Where the asymmetry is near 1, Vzz's sign and axis say little."]}, "run_times": {"this_property": ["r²SCAN+rVV10 single point with electric field gradients (13 atoms, 120 k-points): 11 s on 16 vCPUs (Intel Xeon).", "r²SCAN+rVV10 single point (13 atoms, 120 k-points): 13 s on 16 vCPUs (Intel Xeon).", "Together these used 6.4 vCPU-minutes."]}}